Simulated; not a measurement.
{"formula": "PaPu4O10", "space_group": "I4/m", "property": "relaxed structure and formation energy", "method": {"name": "r²SCAN", "program": "dft", "known_error": "On compounds of Pa to Cm in our tests, with or without rVV10, it missed over 50 measured formation enthalpies by 0.07 to 0.08 eV per atom and 147 volumes by 2.2% on average."}, "notes": ["A learned potential took the relaxation's first steps, and DFT finished it. No distortion of lower symmetry was looked for, except any that an order of spins or orbitals brings, so the crystal may be unstable against one.", "The values with spin–orbit coupling rest on a further run, with no atom moved and the spins started along c. All the others leave it out. With Pa to Cm we haven't tested the coupling's effect on the formation energy against measurement, and it can differ much between functionals and between programs.", "The hull is built from a list of measured and predicted phases of these elements, in the same method. Most of those were relaxed by a learned potential and then loosely by DFT, which in a few left the potential's cell as it was.", "In our tests the cohesive energies of Th to Cm missed by up to 1 eV per atom.", "The density takes Pu's mass number as 244.", "The states at the Fermi level are averaged over about 0.1 eV.", "A label such as O1 counts that element's sites, in the structure's order.", "Our list of phases has no other structure of this formula, so none was compared.", "Few compounds of Pa have been made, so a missing competing phase is likelier than usual.", "A partly filled 5f shell has several states in r²SCAN, and a calculation can end in one that is up to 0.1 eV per atom above the lowest, with another gap and another ranking of the magnetic orders.", "The moments on plutonium are the spins alone, without the orbital moment, which opposes the spin and is usually as large or larger. The real moments on plutonium, and their order, may be quite different, or they may vanish.", "Protactinium and plutonium have no stable isotopes, so this crystal is radioactive.", "r²SCAN can give a metal moments that are too large, or that the real one lacks, and can choose the wrong order."], "caution": "Some of these results are doubtful; see the notes after them.", "values": {"formation_energy_eV_per_atom": -3.72, "energy_above_hull_meV_per_atom": 0, "cohesive_energy_eV_per_atom": 6.9, "band_gap_eV": 0.0, "states_at_fermi_level_per_eV_per_atom": 0.5, "unenhanced_sommerfeld_coefficient_mJ_per_K2_per_mol_of_atoms": 1.18, "density_g_per_cm3": 11.42, "volume_Å3_per_atom": 13.25, "magnetic_order": "ferromagnetic", "kind_of_order_is_decided_in_this_method": false, "net_moment_μB_per_formula_unit": 17.0, "formation_energy_with_spin_orbit_eV_per_atom": -3.742, "band_gap_with_spin_orbit_eV": 0.0, "states_at_fermi_level_with_spin_orbit_per_eV_per_atom": 0.48, "dimensions_of_bonding": 3, "is_polar": false, "nearest_neighbours_Å": {"Pa–O": 2.3, "Pu–O": 2.34}, "neighbours": {"Pa": "8 O at 2.30 Å [PaO₈ cube]", "Pu": "8 O (2 at 2.34, 2 at 2.36 and 4 at 2.37 Å) [PuO₈ cube]", "O1": "4 Pu at 2.34 Å", "O2": "1 Pa at 2.30 Å and 3 Pu (1 at 2.36 and 2 at 2.37 Å)"}, "shortest_distances_of_other_pairs_Å": {"Pu–Pu": 3.82, "Pa–Pu": 3.83}, "lowest_mixture_of_other_formulas": [{"formula": "PaPu5O12", "space_group": "C2/m", "share_of_atoms": 0.6, "formation_energy_eV_per_atom": -3.699, "structure_is_by_analogy": true}, {"formula": "PaPu3O8", "space_group": "Cmmm", "share_of_atoms": 0.4, "formation_energy_eV_per_atom": -3.749, "structure_is_by_analogy": true}], "energy_above_that_mixture_meV_per_atom": -1}, "structure": {"cell": {"a": 8.578, "c": 5.403}, "sites": [["Pa", "2a", 0, 0, 0], ["Pu", "8h", 0.1992, 0.4009, 0], ["O", "4d", 0, 0.5, 0.25], ["O", "16i", 0.0992, 0.1947, 0.2459]], "relaxed_in": "r²SCAN", "before_relaxation": {"source": "a calculated one from the Alexandria database", "space_group": "I4/m", "cell": {"a": 8.562, "c": 5.411}, "sites": [["Pa", "2a", 0, 0, 0], ["Pu", "8h", 0.1986, 0.4011, 0], ["O", "4d", 0, 0.5, 0.25], ["O", "16i", 0.0996, 0.1959, 0.2463]]}}, "notes_on_the_results": {"notes": ["Opposed spins lay about as low or lower in the rougher runs, and that order may not have been relaxed in the structure by which parallel spins then gained, so the kind of order isn't decided.", "Through its 8 O, Pa shares edges with 12 Pu. Through its 8 O, Pu shares edges with 3 Pa and 9 Pu.", "The formation energy is relative to tetragonal Pa, distorted δ-Pu (not its usual form, antiferromagnetic in r²SCAN, unlike the real metal) and O₂ molecules.", "The relaxed crystal is itself among the listed phases, one from Alexandria.", "A distortion to a lower symmetry shifts atoms by up to 0.02 Å, which is averaged out in the structure that is given. Before that averaging, Pu has 8 O at 2.33 to 2.38 Å.", "Its Fermi level lies about 0.2 eV above a gap of about 0.7 eV, with 1 electron between them for every 15 atoms. r²SCAN puts the filled 5f levels of protactinium and plutonium too high and the empty ones too low, which can close a gap, and then makes its magnetic order unreliable. Such salts are usually insulators, so the real crystal may well have a gap."]}, "run_times": {"relaxation_and_ground_state": ["The learned potential PET-OMat, first guess at the structure, which DFT may not use (15 atoms): 9 s on 4 vCPUs (AMD EPYC).", "r²SCAN single point, 2 runs (15 atoms, spin-polarised): 92 s (160 k-points, light settings) and 1.7 min (45 k-points) on 4 vCPUs (Intel Xeon).", "r²SCAN single point, 14 runs (spin-polarised): from 16 s (15 atoms, 192 k-points, light settings) to 23 min (60 atoms, 48 k-points, light settings) on 16 vCPUs, summing to 57 min.", "r²SCAN single point, 4 runs (spin-polarised): from 8.2 min (30 atoms, 96 k-points, light settings) to 84 min (60 atoms, 192 k-points) on 32 vCPUs (Intel Xeon), summing to 3.0 h.", "r²SCAN relaxation, 3 runs (spin-polarised): from 2.8 min (15 atoms, 256 k-points, 7 steps) to 2.7 h (60 atoms, 64 k-points, 7 steps) on 16 vCPUs (Intel Xeon), summing to 2.9 h.", "r²SCAN relaxation, 2 runs (spin-polarised): 83 min (30 atoms, 120 k-points, 9 steps) and 3.6 h (60 atoms, 192 k-points, 5 steps) on 32 vCPUs (Intel Xeon).", "r²SCAN single point, with its SCF unconverged, 4 runs (spin-polarised): from 8.2 min (30 atoms, 96 k-points, light settings) to 55 min (30 atoms, 384 k-points) on 16 vCPUs (Intel Xeon), summing to 2.2 h.", "r²SCAN single point, with its SCF unconverged (60 atoms, 192 k-points, spin-polarised): 37 min on 32 vCPUs (AMD EPYC).", "r²SCAN relaxation, with its SCF unconverged, 2 runs (spin-polarised): 7.5 min (30 atoms, 120 k-points) and 33 min (60 atoms, 64 k-points) on 16 vCPUs (Intel Xeon).", "r²SCAN relaxation, with its SCF unconverged (60 atoms, 192 k-points, spin-polarised): 70 min on 32 vCPUs (Intel Xeon).", "r²SCAN relaxation, out of memory, 2 runs (60 atoms, spin-polarised): 4 s (64 k-points) and 8 s (192 k-points) on 32 vCPUs (Intel Xeon).", "r²SCAN single point, out of memory, 2 runs (spin-polarised): 4 s (30 atoms, 384 k-points) and 6 s (60 atoms, 192 k-points) on 32 vCPUs (Intel Xeon).", "r²SCAN single point with band energies, 4 runs (15 atoms, 504 k-points, spin-polarised): from 6.9 min (bands at 302 k-points) to 10 min (bands at 77 k-points) on 16 vCPUs (Intel Xeon), summing to 34 min.", "r²SCAN single point with density of states (15 atoms, 150 k-points, 1,200-point k-mesh for the density of states, spin-polarised): 1.9 min on 16 vCPUs (AMD EPYC).", "r²SCAN+SOC single point with density of states (15 atoms, 150 k-points, 1,200-point k-mesh for the density of states): 1.8 h on 16 vCPUs (Intel Xeon).", "Together these used 458 vCPU-hours."]}}